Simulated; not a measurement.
{"formula": "Ca3Cu2Al7", "space_group": "R-3m", "property": "relaxed structure and formation energy", "method": {"name": "r²SCAN", "program": "dft", "known_error": "On alloys and other crystals with few anions or none in our tests, it missed measured formation enthalpies by 0.05 eV per atom and volumes by 1.5% on average."}, "notes": ["A learned potential took the relaxation's first steps, and DFT finished it. No distortion of lower symmetry was looked for, except any that an order of spins or orbitals brings, so the crystal may be unstable against one.", "The hull is built from a list of measured and predicted phases of these elements, in the same method. Most of those were relaxed by a learned potential and then loosely by DFT, which in a few left the potential's cell as it was.", "In our tests the cohesive energies of 22 transition metals missed by 0.4 eV per atom on average, and a compound carries its elements' errors in proportion.", "The states at the Fermi level are averaged over about 0.1 eV.", "A label such as Ca1 counts that element's sites, in the structure's order.", "The formation energy is relative to fcc Ca, fcc Cu and fcc Al.", "Our list of phases has no other structure of this formula, so none was compared."], "structure": {"cell": {"a": 5.55, "c": 25.704}, "sites": [["Ca", "3a", 0, 0, 0], ["Ca", "6c", 0, 0, 0.1432], ["Cu", "6c", 0, 0, 0.3349], ["Al", "3b", 0, 0, 0.5], ["Al", "18h", 0.1649, 0.8351, 0.2567]], "relaxed_in": "r²SCAN", "before_relaxation": {"source": "a calculated one from the Materials Project", "space_group": "R-3m", "cell": {"a": 5.553, "c": 25.675}, "sites": [["Ca", "3a", 0, 0, 0], ["Ca", "6c", 0, 0, 0.1432], ["Cu", "6c", 0, 0, 0.3348], ["Al", "3b", 0, 0, 0.5], ["Al", "18h", 0.1649, 0.8351, 0.2568]]}}, "values": {"formation_energy_eV_per_atom": -0.357, "energy_above_hull_meV_per_atom": 4, "cohesive_energy_eV_per_atom": 3.62, "band_gap_eV": 0.0, "states_at_fermi_level_per_eV_per_atom": 0.36, "unenhanced_sommerfeld_coefficient_mJ_per_K2_per_mol_of_atoms": 0.86, "density_g_per_cm3": 3.17, "volume_Å3_per_atom": 19.05, "magnetic_order": "none", "dimensions_of_bonding": 3, "is_polar": false, "nearest_neighbours_Å": {"Cu–Al": 2.52, "Al–Al": 2.75, "Ca–Cu": 3.2, "Ca–Al": 3.26}, "neighbours": {"Ca1": "6 Cu at 3.20 Å, 12 Al at 3.40 Å and 2 Ca at 3.68 Å", "Ca2": "12 Al (9 at 3.26 and 3 at 3.32 Å) and 4 Ca (3 at 3.42 and 1 at 3.68 Å)", "Cu": "6 Al (3 at 2.52 and 3 at 2.56 Å), 3 Ca at 3.20 Å and 3 Cu at 3.21 Å", "Al1": "6 Al at 2.82 Å and 6 Ca at 3.26 Å [icosahedron]", "Al2": "2 Cu at 2.52 and 2.56 Å, 5 Al (2 at 2.75, 2 at 2.80 and 1 at 2.82 Å) and 5 Ca (2 at 3.26, 1 at 3.32 and 2 at 3.40 Å) [icosahedron]"}, "lowest_mixture_of_other_formulas": [{"formula": "CaAl2", "space_group": "Fd-3m", "share_of_atoms": 0.5, "formation_energy_eV_per_atom": -0.363, "structure_is_from": "the Materials Project"}, {"formula": "CaCu2Al3", "space_group": "P6/mmm", "share_of_atoms": 0.5, "formation_energy_eV_per_atom": -0.358, "structure_is_from": "Alexandria"}], "energy_above_that_mixture_meV_per_atom": 4}, "notes_on_the_results": {"notes": ["The relaxed crystal is itself among the listed phases, one from the Materials Project, and the Materials Project or the COD lists a sample in its space group.", "No lower state came from starting with parallel or opposed spins."]}, "run_times": {"relaxation_and_ground_state": ["r²SCAN single point, 8 runs (12 atoms): from 6 s (196 k-points, light settings) to 32 s (196 k-points, spin-polarised, light settings) on 4 vCPUs (AMD EPYC), summing to 1.8 min.", "r²SCAN single point, 3 runs (24 atoms, spin-polarised, light settings): from 8 s to 20 s (both of those: 98 k-points) on 16 vCPUs (AMD EPYC), summing to 43 s.", "r²SCAN relaxation (12 atoms, 196 k-points, 5 steps): 22 s on 16 vCPUs (AMD EPYC).", "r²SCAN single point with band energies (12 atoms, 196 k-points, bands at 98 k-points): 12 s on 16 vCPUs (AMD EPYC).", "Together these used 28 vCPU-minutes."]}}